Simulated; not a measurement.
{"formula": "RbK2YCl6", "space_group": "R3", "property": "band gap", "method": {"name": "HSE06, without phonons or spin–orbit coupling, but for the values that name the coupling", "program": "dft"}, "notes": ["HSE06's band edges were sought on its k-mesh, at points where the ground state's bands lie at or near their edges, and where its own levels pointed to a narrower gap. So a place that symmetry doesn't fix is usually taken from those bands, and is only rough.", "Coordinates of k are in the reciprocal axes of the conventional cell."], "structure": {"cell": {"a": 7.676, "c": 19.525}, "sites": [["Rb", "3a", 0, 0, 0], ["K", "3a", 0, 0, 0.2077], ["K", "3a", 0, 0, 0.7209], ["Y", "3a", 0, 0, 0.5113], ["Cl", "9b", 0.0024, 0.7317, 0.5961], ["Cl", "9b", 0.0616, 0.3567, 0.1067]], "relaxed_in": "r²SCAN+rVV10", "starting_structure": "a calculated one from the Alexandria database"}, "values": {"band_gap_eV": 6.79, "gap_type": "indirect", "valence_top_at": "near k = (0.28, 0.43, 0.36)", "conduction_bottom_at": "Γ", "least_direct_gap_eV": 6.84, "least_direct_gap_at": "Γ", "band_gap_with_spin_orbit_eV": 6.76}, "ground_state": {"method": "r²SCAN+rVV10", "program": "dft", "energy_above_hull_meV_per_atom": 45, "band_gap_eV": 5.96, "magnetic_order": "none"}, "notes_on_the_results": {"notes": ["The gap with spin–orbit coupling is HSE06's, less the 0.03 eV that the coupling takes from the gap in r²SCAN on this structure."], "on_the_method": {"known_error": "In our tests on 19 halides to which it gave over 6 eV, HSE06 was 2 eV narrower than the measured gap on average."}}, "run_times": {"this_property": ["HSE06 single point with band energies (10 atoms, 16 k-points, bands at 5 k-points): 34 s on 16 vCPUs (Intel Xeon).", "r²SCAN single point, 2 runs (10 atoms): 7 s (3×3×3 k-mesh) and 16 s (5×5×5 k-mesh) on 4 vCPUs (Intel Xeon).", "r²SCAN single point with band energies (10 atoms, 3×3×3 k-mesh, bands at 51 k-points): 18 s on 4 vCPUs (Intel Xeon).", "r²SCAN single point with band energies (10 atoms, 3×3×3 k-mesh, bands at 71 k-points): 16 s on 16 vCPUs (Intel Xeon).", "r²SCAN+SOC single point with band energies (10 atoms, 3×3×3 k-mesh, with a search for the band edges over many further k-points): 29 s on 16 vCPUs (Intel Xeon).", "Together these used 24 vCPU-minutes.", "Of these, the runs added for a study of the band edges with spin–orbit coupling (methods run: r²SCAN, r²SCAN+SOC) used 15 vCPU-minutes.", "A calculation may also rest on runs that weren't added for it."]}}